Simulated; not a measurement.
{"formula": "Ba2Pt4AgSn3", "space_group": "P-4m2", "property": "Mössbauer parameters", "of": {"nucleus": "119Sn"}, "method": {"name": "r²SCAN", "program": "dft", "known_error": "In our tests its isomer shifts missed 27 measured ones by 0.12 mm/s on average, and its splittings were typically a quarter off, and too large for tin(II)."}, "notes": ["The parameters are for atoms at rest. Velocities are for the γ ray of 23.87 keV. The splitting has the sign of eQVzz, for the excited level's tabulated quadrupole moment Q of −132 mb (Stone, IAEA, INDC(NDS)-0833, 2021). A site's number counts its element's sites in the structure's order.", "The isomer shift is against CaSnO₃ or SnO₂, from the density at the nucleus by a straight line that is fitted to the measured shifts of 27 sites. How well it ranks similar crystals hasn't been tested.", "Spin–orbit coupling is left out, which can move the gradients at and beside Pt and Sn. In our tests it moved some heavy elements' by next to nothing, and Bi's in Bi₂Se₃ by over half."], "structure": {"cell": {"a": 4.722, "c": 10.752}, "sites": [["Ba", "2g", 0, 0.5, 0.2522], ["Pt", "1a", 0, 0, 0], ["Pt", "1b", 0.5, 0.5, 0], ["Pt", "2g", 0, 0.5, 0.632], ["Ag", "1c", 0.5, 0.5, 0.5], ["Sn", "1d", 0, 0, 0.5], ["Sn", "2g", 0, 0.5, 0.8804]], "relaxed_in": "r²SCAN", "starting_structure": "a calculated one from the Alexandria database"}, "values": {"sites": {"Sn1": {"isomer_shift_mm_per_s": 1.96, "quadrupole_splitting_mm_per_s": 0.68, "Vzz_1e21_V_per_m2": -8.16, "asymmetry": 0, "Vzz_axis": "along c"}, "Sn2": {"isomer_shift_mm_per_s": 1.72, "quadrupole_splitting_mm_per_s": 0.33, "Vzz_1e21_V_per_m2": -3.88, "asymmetry": 0.27, "Vzz_axis": "along c (towards a neighbouring Pt)"}}, "mean_isomer_shift_mm_per_s": 1.8}, "ground_state": {"method": "r²SCAN", "program": "dft", "energy_above_hull_meV_per_atom": 38, "magnetic_order": "none"}, "notes_on_the_results": {"notes": ["By Löwdin's projections, Sn1's valence shell holds 1.46 s and 2.76 p electrons, of which the p orbital along the axis of Vzz holds 0.95 electrons, and the two across it 0.90 each on average; Sn2's valence shell holds 1.39 s and 2.72 p electrons, of which the p orbital along the axis of Vzz holds 0.93 electrons, and the two across it 0.89 each on average. These counts move charge from anions to cations, so they compare only between sites with like neighbours, and to about 0.03 electron. In our tests an imbalance of under 0.2 electron followed the gradient poorly. In a few test crystals an s electron was worth about +3.6 mm/s of shift, and a p electron −0.4."]}, "run_times": {"this_property": ["r²SCAN single point with electric field gradients (10 atoms, 1,620 k-points): 37 s on 16 vCPUs (AMD EPYC).", "r²SCAN single point with electric field gradients (10 atoms, 768 k-points): 64 s on 4 vCPUs (AMD EPYC).", "r²SCAN single point (10 atoms, 384 k-points): 62 s on 4 vCPUs (AMD EPYC).", "Together these used 18 vCPU-minutes."]}}